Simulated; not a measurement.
{"formula": "Rb2MgH3F", "space_group": "Immm", "property": "band gap", "method": {"name": "HSE06, without phonons or spin–orbit coupling, but for the values that name the coupling", "program": "dft"}, "notes": ["Coordinates of k are in the reciprocal axes of the conventional cell."], "values": {"band_gap_eV": 4.42, "gap_type": "indirect", "valence_top_at": "zone-boundary point k = (0, 0.5, 0.5)", "conduction_bottom_at": "zone-boundary point k = (0.5, 0, 0.5)", "least_direct_gap_eV": 4.74, "least_direct_gap_at": "zone-boundary point k = (0, 0.5, 0.5)", "band_gap_with_spin_orbit_eV": 4.42}, "structure": {"cell": {"a": 4.127, "b": 4.145, "c": 14.068}, "sites": [["Rb", "4i", 0, 0, 0.3563], ["Mg", "2a", 0, 0, 0], ["H", "2b", 0, 0.5, 0.5], ["H", "4i", 0, 0, 0.1408], ["F", "2d", 0.5, 0, 0.5]], "relaxed_in": "r²SCAN", "starting_structure": "a calculated one from the Alexandria database"}, "ground_state": {"method": "r²SCAN", "program": "dft", "energy_above_hull_meV_per_atom": 12, "band_gap_eV": 3.87, "magnetic_order": "none"}, "notes_on_the_results": {"notes": ["Spin–orbit coupling doesn't change the gap in r²SCAN on this structure, and so is taken not to change HSE06's."], "on_the_method": {"known_error": "In our tests on ten ionic halides to which it gave 4 to 6 eV, HSE06 was 1.1 to 2.6 eV narrower than the measured band gap."}}, "run_times": {"this_property": ["HSE06 single point with band energies (7 atoms, 64 k-points, bands at 6 k-points): 8 s on 16 vCPUs (AMD EPYC).", "r²SCAN+SOC single point with band energies (7 atoms, 72 k-points, with a search for the band edges over many further k-points): 4 s on 16 vCPUs (AMD EPYC).", "Together these used 3.2 vCPU-minutes.", "Of these, the runs added for a study of the band edges with spin–orbit coupling (methods run: r²SCAN+SOC) used 64 vCPU-seconds.", "A calculation may also rest on runs that weren't added for it."]}}